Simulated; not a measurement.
{"material": "amorphous Ti₀.₆Si₀.₄O₂ on SiGe", "family": "amorphous insulators on silicon, germanium and other cubic channels", "design": {"channel": "SiGe", "host": "Ti", "guest": "Si", "share": 0.4, "nitrogen": 0}, "what": "one periodic stack of amorphous Ti₀.₆Si₀.₄O₂ and SiGe(001), with two interfaces", "formula": "Ti25Ge44O100Si61", "method": "A stack is periodic, with two abrupt interfaces on SiGe(001), and has no native oxide, interlayer, hydrogen or fixed charge. The insulator has just enough extra anions to take the electrons of the faces' cut bonds. The channel is an unstrained, ordered cell of eight atoms, and not a random alloy. The insulator was melted and quenched between the faces by the learned potential PET-MAD, with every mass set to 25 u, under restraints that keep the channel whole, its back bonds free of anions, the anions apart and the film unpolarised. Then r²SCAN relaxed it for up to about eight steps at one k-point, with the channel's inner planes held, and lined up the two sides by the potentials at their atoms. The insulator's edges are medians over 6 cells of the glass alone, which PET-MAD quenched and r²SCAN relaxed. They are from PBE0 with 1/ε∞ of exact exchange, in one snapshot of PET-MAD's zero-point and 300 K vibrations. The channel's edges are HSE06's at r²SCAN's lattice, with the valence edge raised as spin–orbit coupling raises r²SCAN's. The code is our DFT code, but for the channel's lattice and spin–orbit shift and the glass's ε∞, which are VASP's.", "check_against_measurements": {"summary": "This method failed its check, against internal photoemission from one group on 12 channels and photoemission from seven groups on silicon. Between channels, a change in the insulator's conduction edge over the channel's valence edge was 0.68 eV off (root mean square), where 0.5 was allowed and predicting no change gives 0.70. A change of insulator was 0.69 eV off for electrons, against 0.64, and 0.87 for holes, against 0.92. Without silica, both were about twice as far off as predicting no change. Against internal photoemission, the conduction edges of insulators other than silica lay 0.5 eV too low on silicon, on average, and 0.5 eV too high on germanium. Barriers for holes were 0.7 eV too high on average, and Al₂O₃'s and HfO₂'s on silicon 0.9 to 2.3 eV too high. Nine of the alloy channels weren't compared, SiGe among them. The channel's gap, which the barrier for electrons subtracts, is unchecked, as are the density, the permittivity and the bonds.", "properties": {}}, "caveats": ["The potential feels no long-range field, and it sets where the ions near the interface end up, and so the interface's dipole. Melting eight pairs again in r²SCAN moved their mean barriers by up to 0.7 eV, and the standard errors leave that out.", "A stack has a gap if r²SCAN gives it over 0.3 eV at its one k-point. The others are averaged in, and the mean is unsound if they are the majority.", "By our own rule, a cell is partly crystallised if its cations' strongest Bragg peak is over half a perfect crystal's. Glassy ones have 0.15 to 0.4 of it, and some lie between.", "The hybrid's gaps of these glasses can miss those of real films by about 2 eV either way. Silica's is 9.9 eV against a measured 8.9 (Afanas'ev and Stesmans, 2000)."], "this_stack": {"electron_barrier_ev": 0.597, "hole_barrier_ev": 4.641, "r2scan_gap_at_one_k_point_ev": 0.062}, "mean_of_all_stacks": {"electron_barrier_ev": 1.053, "hole_barrier_ev": 4.185, "percent_with_a_gap": 60.0}, "partly_crystallised": false, "strongest_bragg_peak_of_the_cations": 0.205, "mean_atom_of_the_channel_faces": {"bonds_to_insulator_anions": 2.125, "bonds_to_insulator_cations": 0.0, "bonds_along_the_face": 0.0, "share_with_under_four_bonds": 0.0}, "largest_force_left_ev_angstrom": 0.07, "quench_ps": 14.1, "structure_from_learned_potential": {"lattice_angstrom": [[11.106, 0.0, 0.0], [0.0, 11.106, 0.0], [0.0, 0.0, 32.796]], "sites_fractional": [["Si", 0.9848, 0.0468, 0.4362], ["Ge", 0.224, 0.2128, 0.4284], ["Si", 0.0269, 0.5195, 0.4263], ["Ge", 0.2233, 0.7393, 0.4258], ["Si", 0.5347, 0.0207, 0.4269], ["Ge", 0.7239, 0.2432, 0.4167], ["Si", 0.5097, 0.5064, 0.4276], ["Ge", 0.814, 0.805, 0.4263], ["Si", 0.1227, 0.3708, 0.385], ["Ge", 0.3818, 0.1173, 0.3852], ["Si", 0.1159, 0.8795, 0.3809], ["Ge", 0.3806, 0.6298, 0.3859], ["Si", 0.6086, 0.3828, 0.3786], ["Ge", 0.8826, 0.1312, 0.3796], ["Si", 0.638, 0.8822, 0.3845], ["Ge", 0.8896, 0.6309, 0.3839], ["Si", 0.0062, 0.2549, 0.3387], ["Ge", 0.2492, 0.9991, 0.3404], ["Si", 0.0064, 0.751, 0.3382], ["Ge", 0.2506, 0.5012, 0.3419], ["Si", 0.4961, 0.2472, 0.3391], ["Ge", 0.7513, 0.0043, 0.3386], ["Si", 0.5085, 0.7527, 0.3421], ["Ge", 0.7493, 0.5063, 0.3409], ["Si", 0.1223, 0.125, 0.2963], ["Ge", 0.3778, 0.375, 0.2963], ["Si", 0.1223, 0.625, 0.2963], ["Ge", 0.3778, 0.875, 0.2963], ["Si", 0.6223, 0.125, 0.2963], ["Ge", 0.8778, 0.375, 0.2963], ["Si", 0.6223, 0.625, 0.2963], ["Ge", 0.8778, 0.875, 0.2963], ["Si", 0.0027, 0.0, 0.254], ["Ge", 0.2472, 0.25, 0.254], ["Si", 0.0027, 0.5, 0.254], ["Ge", 0.2472, 0.75, 0.254], ["Si", 0.5027, 0.0, 0.254], ["Ge", 0.7472, 0.25, 0.254], ["Si", 0.5027, 0.5, 0.254], ["Ge", 0.7472, 0.75, 0.254], ["Si", 0.1223, 0.375, 0.2117], ["Ge", 0.3778, 0.125, 0.2117], ["Si", 0.1223, 0.875, 0.2117], ["Ge", 0.3778, 0.625, 0.2117], ["Si", 0.6223, 0.375, 0.2117], ["Ge", 0.8778, 0.125, 0.2117], ["Si", 0.6223, 0.875, 0.2117], ["Ge", 0.8778, 0.625, 0.2117], ["Si", 0.0027, 0.25, 0.1693], ["Ge", 0.2472, 0.0, 0.1693], ["Si", 0.0027, 0.75, 0.1693], ["Ge", 0.2472, 0.5, 0.1693], ["Si", 0.5027, 0.25, 0.1693], ["Ge", 0.7472, 0.0, 0.1693], ["Si", 0.5027, 0.75, 0.1693], ["Ge", 0.7472, 0.5, 0.1693], ["Si", 0.1223, 0.125, 0.127], ["Ge", 0.3778, 0.375, 0.127], ["Si", 0.1223, 0.625, 0.127], ["Ge", 0.3778, 0.875, 0.127], ["Si", 0.6223, 0.125, 0.127], ["Ge", 0.8778, 0.375, 0.127], ["Si", 0.6223, 0.625, 0.127], ["Ge", 0.8778, 0.875, 0.127], ["Si", 0.002, 0.0029, 0.0838], ["Ge", 0.2505, 0.2439, 0.0833], ["Si", 0.0043, 0.5003, 0.0856], ["Ge", 0.2433, 0.7586, 0.0811], ["Si", 0.5094, 0.9891, 0.0869], ["Ge", 0.7515, 0.2429, 0.0866], ["Si", 0.4972, 0.5, 0.085], ["Ge", 0.7544, 0.7456, 0.0858], ["Si", 0.1089, 0.3642, 0.0432], ["Ge", 0.3926, 0.1116, 0.045], ["Si", 0.1104, 0.8858, 0.0362], ["Ge", 0.379, 0.6277, 0.0406], ["Si", 0.6199, 0.3646, 0.0481], ["Ge", 0.8771, 0.1236, 0.0405], ["Si", 0.6199, 0.8577, 0.0447], ["Ge", 0.8986, 0.6407, 0.0431], ["Si", 0.9464, 0.2903, 0.9992], ["Ge", 0.243, 0.0341, 0.9966], ["Si", 0.0447, 0.7285, 0.9863], ["Ge", 0.2256, 0.5062, 0.0055], ["Si", 0.544, 0.2087, 0.0057], ["Ge", 0.7395, 0.9873, 0.003], ["Si", 0.5408, 0.7077, 0.9993], ["Ge", 0.7515, 0.5033, 0.017], ["O", 0.0748, 0.2217, 0.7549], ["Ti", 0.6937, 0.8441, 0.8413], ["O", 0.4297, 0.3349, 0.8405], ["O", 0.9736, 0.5961, 0.8675], ["Ti", 0.8038, 0.7755, 0.9208], ["Ti", 0.8445, 0.4067, 0.4976], ["O", 0.1777, 0.517, 0.6214], ["O", 0.167, 0.3644, 0.6959], ["O", 0.9336, 0.8634, 0.6629], ["Ti", 0.9654, 0.1272, 0.78], ["O", 0.25, 0.0536, 0.8521], ["O", 0.1286, 0.6153, 0.4403], ["O", 0.9461, 0.5229, 0.6901], ["O", 0.0734, 0.1702, 0.8876], ["O", 0.0937, 0.9267, 0.891], ["O", 0.6724, 0.1611, 0.5968], ["Ti", 0.3576, 0.0528, 0.8938], ["Ti", 0.6796, 0.0283, 0.6305], ["O", 0.2792, 0.1384, 0.6403], ["O", 0.9313, 0.0455, 0.5462], ["O", 0.8981, 0.2857, 0.5319], ["O", 0.5588, 0.7378, 0.6793], ["O", 0.7315, 0.1276, 0.5148], ["Ti", 0.7184, 0.5422, 0.7861], ["Si", 0.7037, 0.0107, 0.7571], ["O", 0.5587, 0.9871, 0.556], ["Si", 0.3307, 0.8109, 0.7256], ["Ti", 0.2078, 0.8331, 0.915], ["O", 0.8693, 0.2937, 0.8855], ["O", 0.4479, 0.4361, 0.4659], ["O", 0.6379, 0.1101, 0.9872], ["O", 0.7278, 0.4855, 0.6613], ["O", 0.8822, 0.2418, 0.8072], ["Ti", 0.403, 0.4142, 0.7935], ["Ti", 0.3862, 0.0621, 0.6737], ["O", 0.7907, 0.8881, 0.9632], ["O", 0.6525, 0.8526, 0.8974], ["O", 0.0449, 0.0925, 0.6761], ["O", 0.042, 0.6968, 0.7292], ["O", 0.7386, 0.8756, 0.6174], ["O", 0.3611, 0.8583, 0.8912], ["Ti", 0.6714, 0.6518, 0.4948], ["Ti", 0.6046, 0.1424, 0.5474], ["O", 0.7904, 0.0624, 0.6685], ["Ti", 0.0863, 0.4248, 0.6527], ["O", 0.0109, 0.9377, 0.742], ["O", 0.2662, 0.3506, 0.7726], ["O", 0.7064, 0.9642, 0.8042], ["O", 0.2652, 0.7776, 0.4768], ["Si", 0.9972, 0.2778, 0.9084], ["O", 0.5543, 0.7355, 0.5224], ["O", 0.7505, 0.5267, 0.5197], ["Si", 0.8247, 0.5917, 0.6681], ["Ti", 0.4847, 0.6906, 0.7925], ["O", 0.7809, 0.6886, 0.7019], ["O", 0.5099, 0.3336, 0.7623], ["O", 0.6432, 0.6048, 0.9913], ["Ti", 0.295, 0.5703, 0.5851], ["O", 0.441, 0.8132, 0.7581], ["O", 0.0994, 0.5873, 0.9811], ["O", 0.3399, 0.886, 0.5411], ["O", 0.4867, 0.2487, 0.5298], ["Ti", 0.5013, 0.7712, 0.9002], ["O", 0.6087, 0.2927, 0.6935], ["O", 0.1049, 0.0158, 0.595], ["O", 0.9565, 0.7093, 0.9446], ["O", 0.2169, 0.1931, 0.9838], ["O", 0.3279, 0.9246, 0.6953], ["Ti", 0.6344, 0.5277, 0.8771], ["Si", 0.6561, 0.7542, 0.7156], ["O", 0.2855, 0.9927, 0.9449], ["O", 0.0682, 0.4064, 0.9115], ["O", 0.8882, 0.5889, 0.776], ["O", 0.1644, 0.8013, 0.9674], ["Si", 0.9846, 0.568, 0.7389], ["O", 0.4085, 0.171, 0.7141], ["O", 0.5087, 0.5124, 0.6909], ["Si", 0.0242, 0.9443, 0.5616], ["O", 0.6112, 0.5962, 0.4467], ["O", 0.7506, 0.6976, 0.8202], ["O", 0.9777, 0.2328, 0.9552], ["O", 0.4967, 0.7695, 0.9574], ["O", 0.0676, 0.4633, 0.7568], ["O", 0.5099, 0.0845, 0.8818], ["O", 0.5997, 0.3861, 0.9001], ["Si", 0.4517, 0.6366, 0.6713], ["O", 0.7367, 0.6275, 0.9084], ["O", 0.4934, 0.9572, 0.4693], ["O", 0.6233, 0.1324, 0.4379], ["Si", 0.7983, 0.3018, 0.8423], ["Ti", 0.9255, 0.9976, 0.6935], ["Si", 0.1071, 0.0481, 0.8627], ["Ti", 0.1214, 0.1381, 0.6303], ["O", 0.9324, 0.9099, 0.4426], ["O", 0.8358, 0.0699, 0.7468], ["O", 0.8599, 0.8213, 0.8688], ["O", 0.6714, 0.2303, 0.8443], ["O", 0.7567, 0.3298, 0.4613], ["O", 0.7758, 0.7622, 0.4772], ["O", 0.5348, 0.7862, 0.8371], ["O", 0.8612, 0.6631, 0.6277], ["Ti", 0.3136, 0.2876, 0.9524], ["Ti", 0.3793, 0.3489, 0.5068], ["O", 0.1833, 0.6686, 0.9018], ["O", 0.533, 0.0267, 0.6551], ["O", 0.9517, 0.8346, 0.5828], ["O", 0.0576, 0.2954, 0.6237], ["O", 0.6058, 0.1143, 0.7508], ["O", 0.9676, 0.4698, 0.4681], ["Ti", 0.0604, 0.5739, 0.9139], ["O", 0.2823, 0.4458, 0.9593], ["O", 0.2171, 0.8205, 0.7558], ["O", 0.3335, 0.4515, 0.5501], ["O", 0.1288, 0.0807, 0.4379], ["Si", 0.1477, 0.3453, 0.745], ["Si", 0.8682, 0.8114, 0.6218], ["Ti", 0.489, 0.8861, 0.5199], ["O", 0.0241, 0.0417, 0.8224], ["O", 0.4095, 0.6169, 0.6246], ["Si", 0.2297, 0.8049, 0.5235], ["O", 0.9309, 0.1315, 0.4722], ["O", 0.8481, 0.3961, 0.9895], ["O", 0.7043, 0.4582, 0.7394], ["O", 0.5758, 0.5411, 0.8176], ["Si", 0.6332, 0.436, 0.6957], ["O", 0.2282, 0.6869, 0.5538], ["O", 0.2658, 0.2643, 0.4788], ["Si", 0.5338, 0.2257, 0.7302], ["Ti", 0.919, 0.6977, 0.8299], ["O", 0.3666, 0.5815, 0.7908], ["O", 0.6859, 0.8922, 0.7279], ["Si", 0.0737, 0.815, 0.7568], ["O", 0.6207, 0.6729, 0.756], ["Si", 0.8751, 0.1476, 0.5169], ["O", 0.4996, 0.6124, 0.8921], ["O", 0.4681, 0.2732, 0.9701], ["O", 0.0318, 0.7814, 0.8033], ["Ti", 0.5319, 0.2537, 0.8727], ["O", 0.1067, 0.8826, 0.527], ["O", 0.7688, 0.4451, 0.8343], ["O", 0.3408, 0.2197, 0.9038], ["O", 0.3397, 0.6853, 0.6993]]}, "structure_after_r2scan": {"lattice_angstrom": [[11.106, 0.0, 0.0], [0.0, 11.106, 0.0], [0.0, 0.0, 32.796]], "sites_fractional": [["Si", 0.9855, 0.0361, 0.4296], ["Ge", 0.2194, 0.2134, 0.4262], ["Si", 0.0246, 0.5185, 0.4237], ["Ge", 0.2179, 0.7405, 0.4218], ["Si", 0.5335, 0.0194, 0.4238], ["Ge", 0.7218, 0.2448, 0.4133], ["Si", 0.504, 0.5055, 0.4248], ["Ge", 0.8061, 0.7998, 0.4234], ["Si", 0.1208, 0.3696, 0.3838], ["Ge", 0.3775, 0.1172, 0.3845], ["Si", 0.1079, 0.8851, 0.3804], ["Ge", 0.3763, 0.6312, 0.3842], ["Si", 0.6058, 0.3832, 0.3767], ["Ge", 0.8783, 0.1331, 0.3775], ["Si", 0.6348, 0.8787, 0.3829], ["Ge", 0.886, 0.6297, 0.3826], ["Si", 0.005, 0.2544, 0.3375], ["Ge", 0.2466, 0.9968, 0.3396], ["Si", 0.0056, 0.7506, 0.3377], ["Ge", 0.2491, 0.4991, 0.3409], ["Si", 0.4938, 0.2454, 0.3384], ["Ge", 0.7492, 0.0024, 0.3376], ["Si", 0.5066, 0.7514, 0.3408], ["Ge", 0.7482, 0.5055, 0.3397], ["Si", 0.1223, 0.125, 0.2963], ["Ge", 0.3778, 0.375, 0.2963], ["Si", 0.1223, 0.625, 0.2963], ["Ge", 0.3778, 0.875, 0.2963], ["Si", 0.6223, 0.125, 0.2963], ["Ge", 0.8778, 0.375, 0.2963], ["Si", 0.6223, 0.625, 0.2963], ["Ge", 0.8778, 0.875, 0.2963], ["Si", 0.0027, 0.0, 0.254], ["Ge", 0.2472, 0.25, 0.254], ["Si", 0.0027, 0.5, 0.254], ["Ge", 0.2472, 0.75, 0.254], ["Si", 0.5027, 0.0, 0.254], ["Ge", 0.7472, 0.25, 0.254], ["Si", 0.5027, 0.5, 0.254], ["Ge", 0.7472, 0.75, 0.254], ["Si", 0.1223, 0.375, 0.2117], ["Ge", 0.3778, 0.125, 0.2117], ["Si", 0.1223, 0.875, 0.2117], ["Ge", 0.3778, 0.625, 0.2117], ["Si", 0.6223, 0.375, 0.2117], ["Ge", 0.8778, 0.125, 0.2117], ["Si", 0.6223, 0.875, 0.2117], ["Ge", 0.8778, 0.625, 0.2117], ["Si", 0.0027, 0.25, 0.1693], ["Ge", 0.2472, 0.0, 0.1693], ["Si", 0.0027, 0.75, 0.1693], ["Ge", 0.2472, 0.5, 0.1693], ["Si", 0.5027, 0.25, 0.1693], ["Ge", 0.7472, 0.0, 0.1693], ["Si", 0.5027, 0.75, 0.1693], ["Ge", 0.7472, 0.5, 0.1693], ["Si", 0.1223, 0.125, 0.127], ["Ge", 0.3778, 0.375, 0.127], ["Si", 0.1223, 0.625, 0.127], ["Ge", 0.3778, 0.875, 0.127], ["Si", 0.6223, 0.125, 0.127], ["Ge", 0.8778, 0.375, 0.127], ["Si", 0.6223, 0.625, 0.127], ["Ge", 0.8778, 0.875, 0.127], ["Si", 0.0021, 0.0031, 0.0823], ["Ge", 0.2449, 0.2492, 0.0825], ["Si", 0.0005, 0.5046, 0.0847], ["Ge", 0.2466, 0.7565, 0.0819], ["Si", 0.5053, 0.9916, 0.0864], ["Ge", 0.7523, 0.2436, 0.086], ["Si", 0.4964, 0.4997, 0.0849], ["Ge", 0.7504, 0.75, 0.0851], ["Si", 0.1027, 0.3719, 0.0402], ["Ge", 0.3896, 0.1175, 0.0449], ["Si", 0.1158, 0.88, 0.0369], ["Ge", 0.3767, 0.624, 0.039], ["Si", 0.6211, 0.3677, 0.048], ["Ge", 0.8761, 0.1263, 0.0373], ["Si", 0.6151, 0.8614, 0.043], ["Ge", 0.8903, 0.6423, 0.0414], ["Si", 0.9429, 0.2953, 0.9955], ["Ge", 0.2438, 0.0348, 0.9965], ["Si", 0.0187, 0.7392, 0.9864], ["Ge", 0.2166, 0.5156, 0.0017], ["Si", 0.5386, 0.2174, 0.0064], ["Ge", 0.7278, 0.9961, 0.0013], ["Si", 0.5347, 0.7098, 0.998], ["Ge", 0.7462, 0.5057, 0.0139], ["O", 0.0428, 0.2426, 0.7436], ["Ti", 0.6738, 0.8504, 0.8401], ["O", 0.4138, 0.3388, 0.8365], ["O", 0.9605, 0.6154, 0.8642], ["Ti", 0.7806, 0.7779, 0.9207], ["Ti", 0.8438, 0.4026, 0.4952], ["O", 0.1611, 0.5273, 0.6163], ["O", 0.159, 0.3757, 0.6896], ["O", 0.9195, 0.8661, 0.6578], ["Ti", 0.9495, 0.1431, 0.7734], ["O", 0.2553, 0.0801, 0.8472], ["O", 0.1268, 0.6146, 0.4368], ["O", 0.9334, 0.531, 0.6861], ["O", 0.0771, 0.2021, 0.8805], ["O", 0.0871, 0.9575, 0.8812], ["O", 0.6731, 0.1631, 0.5911], ["Ti", 0.3586, 0.0487, 0.8889], ["Ti", 0.664, 0.0244, 0.6217], ["O", 0.2615, 0.1366, 0.6354], ["O", 0.9133, 0.028, 0.538], ["O", 0.8946, 0.2739, 0.527], ["O", 0.5437, 0.7409, 0.676], ["O", 0.7235, 0.1244, 0.5074], ["Ti", 0.7118, 0.548, 0.7843], ["Si", 0.6894, 0.0125, 0.7543], ["O", 0.5593, 0.989, 0.5542], ["Si", 0.3174, 0.8105, 0.7218], ["Ti", 0.1764, 0.8621, 0.9143], ["O", 0.861, 0.2971, 0.8809], ["O", 0.4388, 0.4345, 0.4625], ["O", 0.626, 0.1177, 0.9842], ["O", 0.7148, 0.4886, 0.6586], ["O", 0.8619, 0.2487, 0.8016], ["Ti", 0.3817, 0.4102, 0.7887], ["Ti", 0.3722, 0.0595, 0.6674], ["O", 0.7744, 0.8974, 0.9594], ["O", 0.6278, 0.853, 0.896], ["O", 0.0171, 0.102, 0.6673], ["O", 0.0225, 0.7115, 0.7237], ["O", 0.7324, 0.8754, 0.608], ["O", 0.346, 0.868, 0.888], ["Ti", 0.6671, 0.6466, 0.4933], ["Ti", 0.6026, 0.1439, 0.5422], ["O", 0.7664, 0.0551, 0.6625], ["Ti", 0.0726, 0.4336, 0.6475], ["O", 0.0052, 0.9511, 0.734], ["O", 0.2462, 0.3441, 0.7675], ["O", 0.6923, 0.9681, 0.8013], ["O", 0.2651, 0.778, 0.4726], ["Si", 0.9892, 0.2954, 0.9046], ["O", 0.5503, 0.7351, 0.5203], ["O", 0.7479, 0.5211, 0.5172], ["Si", 0.8102, 0.5964, 0.6647], ["Ti", 0.4724, 0.6905, 0.7898], ["O", 0.7651, 0.6958, 0.6971], ["O", 0.4909, 0.3335, 0.7573], ["O", 0.6422, 0.6136, 0.987], ["Ti", 0.2866, 0.5721, 0.5818], ["O", 0.4287, 0.8113, 0.7535], ["O", 0.1067, 0.6181, 0.977], ["O", 0.3377, 0.8903, 0.5366], ["O", 0.4826, 0.2482, 0.5255], ["Ti", 0.4775, 0.7721, 0.8993], ["O", 0.5994, 0.2956, 0.69], ["O", 0.089, 0.0275, 0.587], ["O", 0.9225, 0.693, 0.945], ["O", 0.2144, 0.192, 0.9804], ["O", 0.3169, 0.9224, 0.6902], ["Ti", 0.6068, 0.5321, 0.8747], ["Si", 0.6399, 0.7574, 0.7129], ["O", 0.274, 0.9884, 0.9437], ["O", 0.047, 0.4294, 0.9084], ["O", 0.8746, 0.5946, 0.7707], ["O", 0.0749, 0.8485, 0.9565], ["Si", 0.9722, 0.5807, 0.7346], ["O", 0.4003, 0.1705, 0.7064], ["O", 0.4961, 0.5135, 0.6878], ["Si", 0.0155, 0.9407, 0.5558], ["O", 0.6053, 0.5932, 0.4452], ["O", 0.7399, 0.7121, 0.8154], ["O", 0.9757, 0.2418, 0.9505], ["O", 0.4804, 0.766, 0.9559], ["O", 0.0659, 0.4828, 0.7509], ["O", 0.5039, 0.0786, 0.8716], ["O", 0.579, 0.3857, 0.8972], ["Si", 0.4389, 0.6374, 0.6684], ["O", 0.7115, 0.6308, 0.9014], ["O", 0.4971, 0.9583, 0.4676], ["O", 0.6215, 0.1322, 0.4328], ["Si", 0.7841, 0.3068, 0.8391], ["Ti", 0.9065, 0.0013, 0.6878], ["Si", 0.1112, 0.0806, 0.8555], ["Ti", 0.1049, 0.1454, 0.624], ["O", 0.9162, 0.9077, 0.4406], ["O", 0.8208, 0.07, 0.7419], ["O", 0.8403, 0.8332, 0.8693], ["O", 0.6577, 0.2359, 0.8411], ["O", 0.7547, 0.3302, 0.4584], ["O", 0.7708, 0.7531, 0.4745], ["O", 0.5171, 0.7889, 0.8335], ["O", 0.8476, 0.6633, 0.6232], ["Ti", 0.3117, 0.2913, 0.9519], ["Ti", 0.3721, 0.3494, 0.5042], ["O", 0.1624, 0.698, 0.9004], ["O", 0.5124, 0.0246, 0.6435], ["O", 0.9529, 0.8291, 0.5794], ["O", 0.0484, 0.3051, 0.6174], ["O", 0.5916, 0.116, 0.7467], ["O", 0.9665, 0.4671, 0.4658], ["Ti", 0.0423, 0.5961, 0.9126], ["O", 0.2656, 0.4471, 0.9553], ["O", 0.2029, 0.8235, 0.7514], ["O", 0.326, 0.4513, 0.5481], ["O", 0.1286, 0.0805, 0.4346], ["Si", 0.1316, 0.3577, 0.7384], ["Si", 0.8598, 0.8106, 0.6164], ["Ti", 0.4896, 0.8864, 0.5178], ["O", 0.0356, 0.0744, 0.8133], ["O", 0.4004, 0.6172, 0.6212], ["Si", 0.229, 0.8073, 0.519], ["O", 0.9302, 0.1252, 0.4659], ["O", 0.843, 0.3994, 0.9854], ["O", 0.6902, 0.4615, 0.7375], ["O", 0.5672, 0.5524, 0.8154], ["Si", 0.6217, 0.4392, 0.6939], ["O", 0.2283, 0.6892, 0.5493], ["O", 0.2591, 0.2651, 0.4773], ["Si", 0.5214, 0.2265, 0.7255], ["Ti", 0.9034, 0.7234, 0.8296], ["O", 0.3574, 0.5761, 0.7853], ["O", 0.6695, 0.8956, 0.7244], ["Si", 0.0589, 0.8276, 0.7518], ["O", 0.6075, 0.6748, 0.7527], ["Si", 0.869, 0.1384, 0.5097], ["O", 0.4695, 0.6133, 0.8878], ["O", 0.4607, 0.2944, 0.9737], ["O", 0.0096, 0.8033, 0.7977], ["Ti", 0.5149, 0.256, 0.8695], ["O", 0.1037, 0.8816, 0.5222], ["O", 0.7567, 0.4491, 0.8301], ["O", 0.3605, 0.2166, 0.9049], ["O", 0.3239, 0.685, 0.6951]]}, "definitions": "The barrier for holes is the channel's valence edge less the insulator's, and that for electrons is the insulator's conduction edge less the channel's. By our own rule, the glass's valence edge passes over one filled level for every 20 anions, which in oxides usually puts it 0.2 to 0.7 eV under the highest, and with nitrogen can put it further. Its conduction edge passes over up to as many empty levels that are spread over fewer than ten atoms.", "run_times": ["r²SCAN and HSE06 on the channel's crystal in our DFT code (8 atoms): 40 s on 16 vCPUs (AMD EPYC).", "melt, quench and vibrations of the glass with PET-MAD, 6 runs (105 atoms): 3,016 to 3,149 s each on 4 vCPUs (AMD EPYC).", "r²SCAN relaxation of the glass in our DFT code, 6 runs (105 atoms): 225 to 812 s each on 16 vCPUs (AMD EPYC, Intel Xeon).", "levels of the glass in our DFT code, once with HSE06 and twice with dielectric-dependent PBE0, 6 runs (105 atoms): 251 to 456 s each on 16 vCPUs (AMD EPYC, Intel Xeon).", "melt and quench of the insulator on the channel with PET-MAD, 10 runs (230 atoms): 856 to 1,502 s each on 16 vCPUs (AMD EPYC).", "r²SCAN relaxation of the stack in our DFT code, 10 runs (230 atoms): 197 to 857 s each on 16 vCPUs (AMD EPYC, Intel Xeon)."]}